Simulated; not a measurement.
{"material": "Ca on CdSe(10-10)", "family": "semiconductors under one contact", "design": {"semiconductor": "CdSe", "face": "(10-10)", "contact": "Ca"}, "name": "Ca on CdSe(10-10)", "semiconductor": "CdSe", "semiconductor_face": "(10-10)", "contact": "Ca", "contact_structure": "fcc", "contact_space_group": "Fm-3m", "spin": "none, so any magnetic order is left out", "terminating_element": null, "segregated_element": null, "method": "Periodic cells of alternating semiconductor and contact, each with two interfaces and its own orientation of the contact, which takes the strain. The learned potential PET-MAD chose each cell's endings and arrangement. Our DFT code then relaxed all but the semiconductor's middle in r²SCAN (PAW, 480 eV). A barrier joins r²SCAN's Fermi level to the bulk's HSE06 band edges through the electrostatic potential in that middle, with spin–orbit coupling in the valence edge. It and the interface energy are means of the cell's two interfaces. The interface energy is against the bulk semiconductor and the strained contact, whose strain energy is the learned potential's, at the chemical potentials given, which are in the middle of any range that is left free, and against the pure element for any added atoms. That with no reservoir has each cell at the potentials that favour it least, of those that the two crystals allow. A relaxation has settled once its forces are under 0.12 eV/Å and the next step promises under 0.03 eV, or once they are under 0.35 eV/Å and two steps have gained under 0.03 eV.", "check_against_measurements": {"summary": "The calculated electron barriers were compared with 84 published values, for cleanly laid metals and a few silicides on 16 semiconductors, and their difference between two semiconductors under one contact was 0.42 eV off (root mean square), or 0.38 eV without two partly finished cases. Diamond, SiC, GaN and ZnO were then set aside, as their barriers had been 0.6 to 1.2 eV off in separate checks of changing the contact, and on the other eleven it was 0.30 eV off, against 0.58 eV for predicting none, with barriers that were 0.16 eV too low on average, and nearly 0.4 eV on ZnS, ZnTe and CdTe. The difference between two contacts on one III–V crystal was worse than predicting none, and so was that between two nitrides or other such compounds on Si or Ge. On Ge, counting a later comparison, six of the seven contacts that were calculated under 0.35 eV measure 0.49 to 0.60. The ordered alloys, InAs, GaSb, AlSb, AlP, BP, BAs, BeTe, CdSe, the polar faces of CdS, compound contacts on any of these but Si and Ge, hole barriers, interface energies and the effect of changing the face are unchecked.", "properties": {"electron barrier": {"bar": "missed, with an error in a change of 0.42 eV, against a bar of 0.40 and 1.50 for predicting no change, once two partly finished cases are counted", "least_change_taken_as_resolved": "0.45 eV"}}, "failed": {"a barrier's change between two contacts on one III–V crystal": "an error in a change of 0.22 eV, against a bar of 0.40 and 0.17 for predicting no change", "a barrier's change between two nitrides or other such compounds on Si or Ge": "an error in a change of 0.36 eV, against a bar of 0.40 and 0.26 for predicting no change"}}, "notes": ["every interface is clean and at 0 K; the search lets the outer 3 to 4 Å of each crystal mix, which for a reactive metal can take up most or all of the contact, as that may be only 11 Å thick", "the search is short and can miss the lowest arrangement, and the barriers have no image lowering or band bending", "the k-mesh is shifted to leave out the zone's centre, so states at a band's very edge aren't sampled; a negative barrier means that the Fermi level lies in the band, and its size is rough", "VASP supplied the band edges' small steps from the k-mesh to the true extrema, and the spin–orbit shift"], "caution": "Some of these results are doubtful; see the notes after them.", "electron_barrier_eV": -0.42, "hole_barrier_eV": 1.84, "hse06_band_gap_eV": 1.41, "interface_energy_J_per_m2": -4.46, "interface_energy_with_no_reservoir_J_per_m2": -3.76, "values_are": "means over the cells", "cells_without_a_result": 0, "barrier_standard_error_eV": 0.17, "barrier_standard_error_is": "from the difference between a cell's two interfaces", "chemical_potentials_against_the_elements_eV": {"Cd": -0.76, "Se": -0.76, "Ca": 0.0}, "cells": [{"contact_face": "(100)", "contact_strains_percent": [6.1, -6.4], "area_angstrom2": 61.6, "formula": "Ca21Cd24Se31", "electron_barrier_eV": -0.42, "hole_barrier_eV": 1.84, "interface_energy_J_per_m2": -4.46, "rough_electron_barriers_at_the_semiconductors_upper_and_lower_faces_from_the_field_in_its_middle_eV": [-0.25, -0.6], "depth_of_the_deepest_atom_whose_bonding_differs_from_the_bulks_angstrom": 5.2, "k_mesh": [4, 4, 1], "largest_force_eV_per_angstrom": 0.102, "relaxation_settled": true, "thickest_mixed_layer_angstrom": 6.2, "contact_atoms": 21, "contact_atoms_over_3.6_angstrom_from_the_semiconductors": 0, "structure_from_the_learned_potential": {"lattice_angstrom": [[4.346, 7.089, 0.0], [-4.346, 7.089, 0.0], [2.771, 0.709, 36.748]], "species": ["Ca", "Ca", "Se", "Se", "Ca", "Ca", "Se", "Se", "Ca", "Ca", "Se", "Ca", "Ca", "Cd", "Cd", "Cd", "Ca", "Se", "Cd", "Se", "Cd", "Se", "Cd", "Se", "Cd", "Se", "Cd", "Se", "Cd", "Se", "Cd", "Se", "Cd", "Se", "Cd", "Se", "Cd", "Se", "Cd", "Se", "Cd", "Se", "Cd", "Se", "Cd", "Se", "Cd", "Se", "Cd", "Se", "Cd", "Se", "Se", "Cd", "Se", "Cd", "Cd", "Cd", "Se", "Ca", "Ca", "Ca", "Ca", "Se", "Se", "Se", "Se", "Ca", "Ca", "Ca", "Ca", "Se", "Ca", "Ca", "Ca", "Ca"], "cartesian_positions_angstrom": [[-0.852, 8.094, -15.838], [1.255, 11.698, -15.867], [-3.75, 7.43, -15.566], [-1.55, 10.951, -15.513], [2.338, 6.554, -14.575], [0.04, 3.133, -14.856], [0.069, 7.568, -13.169], [2.056, 11.274, -13.204], [-2.804, 6.97, -12.69], [-0.752, 10.432, -12.565], [0.846, 2.622, -12.119], [2.361, 9.097, -11.396], [0.309, 5.31, -10.922], [3.342, 6.196, -10.991], [-2.839, 5.816, -9.69], [-0.245, 8.502, -9.734], [1.009, 1.846, -9.314], [-1.405, 3.67, -9.061], [2.301, 7.269, -8.494], [2.281, 4.29, -8.335], [0.124, 3.489, -6.775], [0.103, 0.766, -6.902], [-0.333, 10.283, -6.661], [0.03, 7.748, -6.986], [0.0, 14.177, -4.391], [0.0, 11.513, -4.391], [0.0, 7.088, -4.391], [0.0, 4.424, -4.391], [-2.173, 10.633, -3.136], [-2.173, 7.968, -3.136], [2.173, 10.633, -3.136], [2.173, 7.968, -3.136], [-2.173, 7.088, -0.627], [-2.173, 4.424, -0.627], [2.173, 7.088, -0.627], [2.173, 4.424, -0.627], [0.0, 10.633, 0.627], [0.0, 7.968, 0.627], [0.0, 3.544, 0.627], [0.0, 0.879, 0.627], [0.0, 7.088, 3.136], [0.0, 4.424, 3.136], [0.0, 14.177, 3.136], [0.0, 11.513, 3.136], [2.173, 10.633, 4.391], [2.173, 7.968, 4.391], [-2.173, 10.633, 4.391], [-2.173, 7.968, 4.391], [2.09, 6.892, 6.783], [2.342, 4.319, 6.972], [-2.096, 6.892, 6.79], [-2.349, 4.32, 6.974], [-0.002, 8.315, 7.65], [-0.005, 3.623, 7.886], [0.001, 0.863, 8.212], [-0.014, 11.641, 9.121], [1.84, 8.45, 9.67], [-1.838, 8.492, 9.68], [0.005, 4.928, 10.262], [-0.001, 0.322, 11.394], [-2.165, 3.8, 11.679], [2.154, 3.833, 11.71], [0.004, 7.239, 11.859], [-0.002, 9.704, 13.436], [-0.057, 2.562, 13.452], [-2.222, 6.136, 13.429], [2.23, 6.205, 13.498], [-2.229, 8.565, 14.97], [-0.017, 12.072, 15.029], [2.127, 8.612, 15.185], [0.028, 4.998, 15.163], [-3.557, 6.989, 17.161], [2.572, 5.969, 18.366], [0.424, 2.516, 18.414], [1.674, 11.485, 18.238], [-0.556, 8.021, 18.198]]}, "structure_relaxed_in_r2scan": {"lattice_angstrom": [[4.346, 7.089, 0.0], [-4.346, 7.089, 0.0], [2.918, 0.674, 36.822]], "species": ["Ca", "Ca", "Se", "Se", "Ca", "Ca", "Se", "Se", "Ca", "Ca", "Se", "Ca", "Ca", "Cd", "Cd", "Cd", "Ca", "Se", "Cd", "Se", "Cd", "Se", "Cd", "Se", "Cd", "Se", "Cd", "Se", "Cd", "Se", "Cd", "Se", "Cd", "Se", "Cd", "Se", "Cd", "Se", "Cd", "Se", "Cd", "Se", "Cd", "Se", "Cd", "Se", "Cd", "Se", "Cd", "Se", "Cd", "Se", "Se", "Cd", "Se", "Cd", "Cd", "Cd", "Se", "Ca", "Ca", "Ca", "Ca", "Se", "Se", "Se", "Se", "Ca", "Ca", "Ca", "Ca", "Se", "Ca", "Ca", "Ca", "Ca"], "cartesian_positions_angstrom": [[-0.868, 8.094, -15.845], [1.246, 11.681, -15.847], [-3.703, 7.409, -15.481], [-1.524, 10.951, -15.439], [2.287, 6.626, -14.739], [0.041, 3.135, -14.892], [0.107, 7.585, -13.186], [2.09, 11.274, -13.178], [-2.744, 6.959, -12.643], [-0.714, 10.429, -12.544], [0.862, 2.599, -12.126], [2.346, 9.041, -11.397], [0.329, 5.271, -10.931], [3.426, 6.111, -10.81], [-2.578, 6.026, -9.642], [-0.295, 8.334, -9.867], [1.038, 1.928, -9.295], [-1.485, 3.642, -9.034], [2.229, 7.33, -8.476], [2.223, 4.365, -8.273], [0.044, 3.5, -6.791], [0.099, 0.766, -6.909], [-0.344, 10.312, -6.723], [-0.001, 7.777, -6.939], [0.0, 14.177, -4.391], [0.0, 11.513, -4.391], [0.0, 7.088, -4.391], [0.0, 4.424, -4.391], [-2.173, 10.633, -3.136], [-2.173, 7.968, -3.136], [2.173, 10.633, -3.136], [2.173, 7.968, -3.136], [-2.173, 7.088, -0.627], [-2.173, 4.424, -0.627], [2.173, 7.088, -0.627], [2.173, 4.424, -0.627], [0.0, 10.633, 0.627], [0.0, 7.968, 0.627], [0.0, 3.544, 0.627], [0.0, 0.879, 0.627], [0.0, 7.088, 3.136], [0.0, 4.424, 3.136], [0.0, 14.177, 3.136], [0.0, 11.513, 3.136], [2.173, 10.633, 4.391], [2.173, 7.968, 4.391], [-2.173, 10.633, 4.391], [-2.173, 7.968, 4.391], [2.135, 6.88, 6.798], [2.336, 4.296, 6.969], [-2.131, 6.879, 6.802], [-2.334, 4.295, 6.972], [0.0, 8.315, 7.547], [0.002, 3.6, 7.96], [0.004, 0.795, 8.279], [-0.007, 11.509, 9.135], [1.78, 8.592, 9.602], [-1.766, 8.628, 9.621], [0.012, 4.954, 10.283], [-0.001, 0.35, 11.42], [-2.128, 3.81, 11.769], [2.135, 3.842, 11.8], [0.028, 7.263, 11.896], [0.009, 9.727, 13.448], [-0.024, 2.582, 13.465], [-2.234, 6.207, 13.383], [2.262, 6.239, 13.47], [-2.191, 8.595, 15.036], [0.031, 12.109, 15.02], [2.128, 8.631, 15.285], [-0.035, 5.052, 15.225], [-3.675, 7.011, 17.116], [2.423, 5.882, 18.255], [0.335, 2.561, 18.33], [1.603, 11.543, 18.351], [-0.56, 8.068, 18.304]]}}], "notes_on_the_results": {"notes": ["in cell 1 the two interfaces together are rich in the semiconductor's anions, as the search could choose among a face's endings and add atoms; a real contact with fewer to draw on could have another barrier", "in cell 1 none of the contact's atoms is clear of the semiconductor's, so the Fermi level is the reacted layer's, which needn't be a metal", "at electron barriers under 0.16 eV the Fermi level is inside r²SCAN's own conduction band, whose electrons may hold the barrier up", "in its cell the two crystals have mixed, so the interface isn't abrupt: the barrier there is that of the mixed layer found, and not of the contact's own crystal and face, and the interface energy includes the heat of that reaction, as far as this thin cell and short search let it go", "the search could add or remove atoms at the chemical potentials given, as if from a reservoir, and the interface energy includes what that gained; had the two crystals been their only source, with pure elements left over, the same cells would give −3.76 J/m², or less if those elements reacted in turn", "the calculated gap is 0.2 to 0.4 eV narrower than the measured one"]}, "run_times": ["structure search with the learned potential PET-MAD, 2 runs (76 to 116 atoms): 596 to 732 s each on 16 vCPUs (AMD EPYC).", "r²SCAN relaxation in our DFT code (76 atoms): 111 s on 16 vCPUs (AMD EPYC).", "r²SCAN single point in our DFT code (76 atoms): 524 s on 16 vCPUs (Intel Xeon)."]}